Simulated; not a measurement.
{"formula": "Sc2Mg2AuHgZn2", "space_group": "P-4m2", "property": "optical response and colour of a metal", "method": {"name": "r²SCAN", "program": "dft", "known_error": "In our tests on 21 metals, its reflectance near 633 nm missed the measured one by 4 percentage points in the median, but by 19 to 28 in copper, TiN and AuAl₂, and in an earlier test by 38 in VN."}, "notes": ["The spectrum is that of independent particles, without local fields or spin–orbit coupling. The free electrons' damping isn't calculated, but taken as 0.1 eV. The transitions between bands are smeared by 0.1 eV, and their lifetimes, which would smooth peaks and dips, are left out.", "A reflectance is a flat surface's at normal incidence, and the colour is that of its mirror reflection in daylight. They and ε are means over polarisations. The film is free-standing and has that mean ε, and the sunlight is AM1.5G. The sphere is far smaller than the wavelength, and a value for a range is a mean over photon energy. The dip is the lowest clear local minimum from 390 to 750 nm, and its place is only rough.", "The lowest plasmon is taken as the first energy at which ε₁ rises through zero with an ε₂ under 2, or under 5 if that zero is sharp. The strongest peak of energy loss can lie far higher. Over 8 eV ε₁ often grazes zero, so the plasmon can be many eV wide, and another zero could have counted. Its energy hasn't been tested against measurement."], "values": {"unscreened_plasma_energy_of_free_electrons_eV": 4.86, "least_unscreened_plasma_energy_over_polarisations_eV": 4.62, "polarisation_of_plasmon_and_onset": "none, as they are those of the mean ε", "lowest_plasmon_eV": 12.3, "interband_onset_eV": null, "reflectance_percent": {"450 nm": 48, "550 nm": 38, "633 nm": 49, "650 nm": 51}, "permittivity_at_633_nm": {"ε1": -2.6, "ε2": 11}, "dip_in_reflectance": {"wavelength_nm": 520, "reflectance_percent": 37}, "interband_ε2": {"0.5 eV": 42, "0.75 eV": 49, "1 eV": 45, "1.25 eV": 30, "1.5 eV": 15, "2 eV": 10, "3 eV": 20, "5 eV": 6.3}, "plasmonic_quality_−ε1/ε2_at_633_nm": 0.24, "colour_CIELAB": {"L*": 70, "a*": 12, "b*": -7, "C*": 13}, "sunlight_absorbed_by_an_opaque_piece_percent": 40, "daylight_through_a_10_nm_film_percent": 40, "width_of_hyperbolic_range_eV": 0.0, "absorption_of_a_small_sphere_in_water_um2_per_um3": {"400 to 700 nm": 16, "700 to 1350 nm": 5.9}, "mean_interband_ε2_from_800_to_2500_nm": 37}, "structure": {"cell": {"a": 4.711, "c": 6.64}, "sites": [["Sc", "2g", 0, 0.5, 0.2428], ["Mg", "2g", 0, 0.5, 0.7565], ["Au", "1a", 0, 0, 0], ["Hg", "1c", 0.5, 0.5, 0.5], ["Zn", "1b", 0.5, 0.5, 0], ["Zn", "1d", 0, 0, 0.5]], "relaxed_in": "r²SCAN", "starting_structure": "a calculated one from the Open Quantum Materials Database"}, "ground_state": {"method": "r²SCAN", "program": "dft", "energy_above_hull_meV_per_atom": 5, "magnetic_order": "none"}, "notes_on_the_results": {"notes": ["The free electrons' plasma energy is 4.86 eV (5.0 across c and 4.6 along c). The mean ε₁ first rises through zero at 2.14 eV, but with an ε₂ of 9.9 that is too damped to count as a plasmon. The lowest zero that is sharp, or has little loss, is the plasmon at 12.30 eV.", "Up to 8 eV, the mean ε₂ of the transitions between bands has local peaks of 49 at 0.8 eV, 21 at 3.0 eV and 7.5 at 5.7 eV. It is already over 1 at 0.3 eV, the lowest energy that is looked at, so no onset is given. A clear window, in which it stays under 1 just above the plasmon, is looked for only where the plasmon lies under 5 eV.", "Between 0.5 and 5 eV, a small sphere of it in water absorbs with its most prominent peak at 2.12 eV, where its cross-section for each volume is 21 μm² per μm³ and ε is −0.41 + 10i. By 5 eV that cross-section has risen further, to 83. The sphere's plasmon needs ε₁ near −3.5 and a small ε₂."]}, "run_times": {"this_property": ["r²SCAN single point with independent-particle optics (8 atoms, 392 k-points, 196-point k-mesh for the optics, 108 bands, k·p interpolation between the k-points): 98 s on 4 vCPUs (Intel Xeon)."]}}